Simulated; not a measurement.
{"formula": "Ni4RhPt5", "space_group": "P4/mmm", "property": "magnetic ground state among collinear orders", "method": {"name": "r²SCAN", "program": "dft", "known_error": "On metals of V to Ni other than oxides and halides in our tests, it told rightly whether a magnet has a net moment or is an antiferromagnet in 82 of 96, made strong magnets' net moments 14% too large on average, and gave moments to 13 of 22 that have no magnetic order. Its competing phases and elements may have used any of our builds. Put on one zero, their energies agreed within 0.13 meV per atom in nine of ten, but about one magnetic run in fifty ended in another state."}, "notes": ["The moments are spins alone, and a site's is that within a sphere whose radius is about 0.4 of its atom's shortest bond.", "A label such as Ni1 counts that element's sites, in the structure's order.", "The values with spin–orbit coupling rest on a further run, with no atom moved and the spins started along c. All the others leave it out.", "Moments that are too large can reverse the polarisation's sign, as they do in iron.", "In our tests r²SCAN made most magnetic metals' net moments too large, a few by over half. A weak moment can be several times too large, and even a large one may not be real.", "The magnetic orders were compared without spin–orbit coupling, which is strong on Rh, and can change which is lowest."], "caution": "Some of these results are doubtful; see the notes after them.", "structure": {"cell": {"a": 2.714, "c": 18.238}, "sites": [["Ni", "2g", 0, 0, 0.2067], ["Ni", "2g", 0, 0, 0.4022], ["Rh", "1a", 0, 0, 0], ["Pt", "1d", 0.5, 0.5, 0.5], ["Pt", "2h", 0.5, 0.5, 0.109], ["Pt", "2h", 0.5, 0.5, 0.3046]], "relaxed_in": "r²SCAN", "starting_structure": "a calculated one from the Alexandria database"}, "values": {"magnetic_order": "ferromagnetic", "kind_of_order_is_decided_in_this_method": true, "net_moment_μB_per_formula_unit": 6.65, "magnetisation_T": 0.58, "site_moments_μB": {"Ni1": 1.0, "Ni2": 0.98, "Rh": 0.96, "Pt1": 0.4, "Pt2": 0.45, "Pt3": 0.4}, "spin_polarisation_at_fermi_level_percent": -56, "with_spin_orbit": {"sizes_of_spin_moments_μB": {"Ni": 0.93, "Rh": 0.8, "Pt": 0.38}, "net_spin_moment_μB_per_formula_unit": 6.05}, "without_it_on_the_same_k_points": {"sizes_of_spin_moments_μB": {"Ni": 0.96, "Rh": 0.9, "Pt": 0.4}, "net_spin_moment_μB_per_formula_unit": 6.36}, "list_of_orders": [{"order": "parallel spins", "energy_meV_per_magnetic_atom": 0}, {"order": "parallel spins (0.4 μB on Rh and 0.4 μB on only 3/5 of the Pt)", "energy_meV_per_magnetic_atom": 12.1}, {"order": "spins opposed in none of the Ni1–Ni1 pairs at 2.71 Å, none of the Ni1–Ni2 pairs at 3.57 Å, all of the Ni2–Ni2 pairs at 3.57 Å and half of the Ni1–Rh pairs at 3.78 Å (0.6 μB on Rh and 0.4 μB on only 3/5 of the Pt)", "energy_meV_per_magnetic_atom": 20}]}, "ground_state": {"method": "r²SCAN", "program": "dft", "energy_above_hull_meV_per_atom": 7}, "notes_on_the_results": {"notes": ["By their coarse meshes of k-points, the list's energies can be several meV off.", "The polarisation is averaged over about 0.1 eV, and is negative since it favours the minority spin.", "This is the lowest state found from 51 collinear starts. The list's distances and energies, per Ni or Rh atom, are from rougher runs with fewer k-points, on the structure relaxed from parallel spins. With the two compared states relaxed and with the full k-points, the best other state lies 18.6 meV per Ni or Rh atom higher. The list leaves out further states, from +28 up."]}}